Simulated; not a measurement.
{"formula": "Y3Ga5TiO14", "space_group": "P321", "property": "Seebeck coefficient against doping and temperature", "of": {"carriers": "holes"}, "method": {"name": "Boltzmann equation at a constant relaxation time, on r²SCAN's bands with spin–orbit coupling", "program": "The DFT code and BoltzTraP2 26.3.1", "known_error": "In our only tests with gaps over 1 eV in r²SCAN, on three oxides and TiCoSb, whose gaps reach 2.2 eV, it fell short of all 14 measured coefficients, typically by a third."}, "notes": ["BoltzTraP2 interpolated the bands from 70 k-points that symmetry leaves distinct, and misses further points near the edges by about 1 meV.", "Each mass is that of one parabolic band with as many holes and the same conductivity or Seebeck coefficient.", "While one sign of carrier conducts, the coefficient depends on how the relaxation time changes with energy, and not on its length. The second set of values has scattering in proportion to the density of states, which in doped crystals missed measurements by more, nearly always falling short, and sometimes had the wrong sign.", "Doping only moves the Fermi level in the static crystal's bands, which is crude at 10²¹ per cm³. Phonon drag and polarons are left out, and whether the crystal can be so doped or so heated isn't calculated.", "The remaining notes are on the crystal's structure and ground state.", "In a wide-gap oxide of Ti, V, Nb, Ta, Mo or W, the gap in r²SCAN is typically 0 to 15% below the measured edge of absorption, by our tests."], "caution": "Some of these results are doubtful; see the notes after them.", "structure": {"cell": {"a": 7.952, "c": 5.037}, "sites": [["Y", "3e", 0.422, 0, 0], ["Ga", "2d", "1/3", "2/3", 0.4629], ["Ga", "3f", 0.76, 0, 0.5], ["Ti", "1a", 0, 0, 0], ["O", "2d", "1/3", "2/3", 0.8203], ["O", "6g", 0.0664, 0.2206, 0.76], ["O", "6g", 0.1334, 0.674, 0.2875]], "relaxed_in": "r²SCAN", "starting_structure": "a guess, made by putting other elements into a known structure and scaling its cell"}, "values": {"net_doping_per_cm3": [1e+18, 1e+19, 1e+20, 1e+21], "seebeck_coefficient_microvolt_per_K": {"300 K": [676, 478, 280, 90], "600 K": [750, 552, 354, 165], "900 K": [804, 606, 408, 215]}, "seebeck_coefficient_with_scattering_by_density_of_states_microvolt_per_K": {"300 K": [656, 457, 262, 79], "600 K": [718, 519, 321, 122], "900 K": [759, 561, 362, 164]}, "seebeck_coefficient_by_axis_microvolt_per_K": {"a": {"300 K": [668, 469, 272, 140], "600 K": [846, 648, 452, 277], "900 K": [890, 691, 493, 297]}, "c": {"300 K": [677, 479, 281, 86], "600 K": [737, 538, 340, 144], "900 K": [782, 584, 386, 191]}}, "conductivity_over_relaxation_time_1e18_per_ohm_m_s": {"300 K": [0.0094, 0.093, 0.91, 7.2], "600 K": [0.0062, 0.062, 0.61, 5.2], "900 K": [0.0043, 0.043, 0.42, 3.8]}, "conductivity_over_relaxation_time_by_axis_1e18_per_ohm_m_s": {"a": {"300 K": [0.0012, 0.012, 0.12, 0.78], "600 K": [0.0012, 0.012, 0.12, 1.2], "900 K": [0.0013, 0.013, 0.13, 1.3]}, "c": {"300 K": [0.026, 0.26, 2.5, 20], "600 K": [0.016, 0.16, 1.6, 13], "900 K": [0.01, 0.1, 1.0, 8.8]}}, "fermi_level_below_the_valence_band_top_eV": {"300 K": [-0.15, -0.09, -0.03, 0.05], "600 K": [-0.36, -0.24, -0.12, 0.02], "900 K": [-0.59, -0.41, -0.23, -0.04]}, "conductivity_mass_in_electron_masses": {"300 K": [3.0, 3.0, 3.1, 3.9], "600 K": [4.5, 4.5, 4.6, 5.4], "900 K": [6.6, 6.6, 6.7, 7.4]}, "seebeck_mass_in_electron_masses": {"300 K": [4.1, 4.1, 4.0, 3.2], "600 K": [3.7, 3.7, 3.6, 3.5], "900 K": [3.7, 3.7, 3.7, 3.6]}, "highest_power_factor_over_relaxation_time_1e10_W_per_m_K2_s": {"300 K": 9.1, "600 K": 14, "900 K": 18}, "doping_at_that_power_factor_per_cm3": {"300 K": 3e+20, "600 K": 8e+20, "900 K": 1e+21}, "seebeck_coefficient_at_that_power_factor_microvolt_per_K": {"300 K": 183, "600 K": 180, "900 K": 215}, "gap_of_these_bands_eV": 3.68}, "ground_state": {"method": "r²SCAN", "program": "dft", "energy_above_hull_meV_per_atom": 54, "magnetic_order": "none"}, "notes_on_the_results": {"notes": ["The bands have a gap of 3.68 eV, against a gap of 3.68 eV without spin–orbit coupling.", "Within 0.3 eV of their top, the valence bands have maxima at Γ (one valley), at A (one valley, in one spin–orbit branch, 0.10 eV lower), at A (one valley, 0.12 eV lower), at A (one valley, in one spin–orbit branch, 0.15 eV lower) and further off at other points. Valleys with a barrier of under 15 meV between them count as one. Where the coupling parts the spins, a valley that is named for a point may lie beside it.", "The values without an axis are for grains of all orientations side by side. It can conduct under 5% as well in the plane of a and b as it does at best, so the coefficient there is of little use.", "The highest power factor is sought among the dopings of 10¹⁷ to 10²¹ per cm³ that give the coefficient the carriers' own sign, and leave the Fermi level within 0.5 eV of the gap. At 900 K it is still rising at one of those limits."]}, "run_times": {"this_property": ["r²SCAN+SOC single point with band energies, 2 runs (23 atoms, 36 k-points): 34 s (bands at 27 k-points) and 77 s (bands at 67 k-points) on 16 vCPUs (Intel Xeon).", "BoltzTraP2, band interpolation and Boltzmann transport (23 atoms, 38 bands, 70 irreducible k-points): 8 s on 4 vCPUs (AMD EPYC).", "BoltzTraP2, band interpolation and search for valleys (23 atoms, 38 bands, 70 irreducible k-points): 3 s on 4 vCPUs (AMD EPYC).", "Together these used 30 vCPU-minutes."]}}